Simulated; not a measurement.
{"step": "CH3C(CH3)OH* → CH3C(CH2)OH* + H*", "face": "Ru(0001)", "about": "Part of a network of reactions for the thermal atomic layer deposition of Ru on itself. The slab was cut from the crystal at rev-vdW-DF2's lattice (a = 2.711, c = 4.276 Å), and is 6.4 Å thick, with its lowest 50% of atoms held. In rev-vdW-DF2's tests of this slab with Cl, CO and an adatom, a finer k-mesh than the energies' moved an energy of adsorption by up to 0.01 eV (0.5%), a wider cell (where the site was the same) by 0.01 eV (0.6%), and more held layers by 0.07 eV (3.3%), where the percentages are of those energies' mean size.", "method": "Plane-wave PAW DFT in our DFT code. rev-vdW-DF2 made the structures and vibrations, from starts that learned potentials proposed, and r²SCAN+rVV10, optB88-vdW and RPBE are single points on those structures. optB88-vdW is close kin to rev-vdW-DF2, so their agreement shows little, and RPBE has no dispersion, so it binds large fragments too weakly. A star marks what is adsorbed. Each fragment is alone in its cell on a clean face, where a film that grows is crowded and rough. Energies are electronic, with no zero-point energy unless they say so. The slab is Ru64, with its lowest 32 atoms held, in a cell of 1.02 nm² by 25 Å, with a dipole correction. Its k-mesh is 2×2 shifted for structures and 3×3 shifted for energies, which are extrapolated from a Gaussian smearing of 0.2 eV. Each energy had a search for lower electronic states. rev-vdW-DF2's also tested for a magnet, and the other methods have spin only where it found one. Wavenumbers are with the slab held still, so by the reduced mass the stretch of a bond to one of its atoms is too low, by up to about half where that atom is much the lighter. Reactants and products are each at their lowest found, and apart, from runs that aren't among those timed here. Atoms count as bonded within 1.22 times the sum of their covalent radii plus 0.1 Å, and hollows of different stacking aren't told apart.", "search": "The learned potential PET-MAD began 18 scans and 40 guesses with the bonds half made, and refined the lowest, which it also tried at 24 other places. Another learned potential climbed from 32 copies of the lowest tops. DFT tried 3 of the lowest paths, and a lower one may exist. Moves between sites and conformers are taken to be faster than the step. One calculator jumped between all these structures, which is the likely cause of any warning on its trajectory's energy.", "known_errors": ["Against 15 barriers of small molecules on Ru, Rh, Ir and NiAl, derived from measurements (three are those of functionals that match molecular beams, one of them RPBE), the mean absolute error was 0.41 eV (46% of the mean size) in rev-vdW-DF2, 0.50 (55%) in r²SCAN+rVV10, 0.35 (39%) in optB88-vdW and 0.16 (18%) in RPBE. On average rev-vdW-DF2 put the 7 from the gas 0.56 eV (77%) too low, the 5 splittings on the surface 0.29 eV (31%) too low and the 3 recombinations 0.28 eV (22%) too high. In rev-vdW-DF2, 29 differences between them of over 0.2 eV (0.87 on average) were 58% off, and 86% had the right sign. So rev-vdW-DF2 missed our pass mark (0.2 eV and 25%, with differences under 50% off and 85% right in sign). RPBE met it. Trends between faces are barely tested. No measured case had a halogen, a precursor or a large ligand, or was on Mo or a silicide.", "A random 162 steps were searched again on PET-MAD alone, about three times as hard and from another seed. In rev-vdW-DF2 its top was over 0.1 eV lower (about 14% of a typical barrier) in 24, and that much higher in 11. Only 10 of the lower ones were converged saddles that lead to the products, and those were at most 0.5 eV lower.", "As a test of the program alone, VASP made r²SCAN+rVV10 single points on the same structures for 1099 steps of smaller fragments without spin. Its barriers differed from our DFT code's by a mean 0.004 eV (0.6% of their mean size), and by at most 0.03."], "outcome": "The top is a saddle that was converged on DFT's forces, with a negative curvature along its mode. DFT relaxations from its two sides gave the structures before and after it. Those could stop at 0.05 eV/Å, so either may be a shelf and no true minimum.", "top_above_the_reactants_eV": {"rev-vdW-DF2": 0.47, "r²SCAN+rVV10": 0.5, "optB88-vdW": 0.56, "RPBE": 0.55, "range": "0.09 eV, 17% of their mean size (0.09 eV without RPBE)"}, "reaction_energy_eV": {"rev-vdW-DF2": -0.53, "r²SCAN+rVV10": -0.63, "optB88-vdW": -0.37, "RPBE": -0.39, "range": "0.26 eV, 54% of their mean size (0.26 eV without RPBE)", "signs": "agree"}, "rates": {"about": "By transition-state theory, at kT/h over the highest in free energy of the top and the two sides, with no tunnelling, diffusion or count of equivalent paths. Where two fragments meet, a constant is per site, and is to be multiplied by both coverages. The adsorbate's atoms vibrate harmonically on a rigid slab, with imaginary modes and those under 50 cm⁻¹ raised to that, which understates the entropy of what is loosely bound.", "°C": [200, 300, 400], "forward": {"rev-vdW-DF2_zero_point_change_to_the_top_eV": -0.14, "rev-vdW-DF2_prefactor_over_the_top_at_300_°C_per_s": "7.1e+12", "log10_rate_constant_per_s": {"rev-vdW-DF2": [9.2, 9.9, 10.4], "r²SCAN+rVV10": [8.9, 9.6, 10.2], "optB88-vdW": [8.3, 9.1, 9.7], "RPBE": [8.4, 9.2, 9.8], "range": [0.9, 0.8, 0.7], "range_without_RPBE": [0.9, 0.8, 0.7]}}, "backward": {"rev-vdW-DF2_zero_point_change_to_the_top_eV": 0.01, "rev-vdW-DF2_prefactor_over_the_top_at_300_°C_per_s": "1.6e+13", "log10_rate_constant_per_s": {"rev-vdW-DF2": [2.3, 4.3, 5.6], "r²SCAN+rVV10": [0.9, 3.1, 4.7], "optB88-vdW": [3.0, 4.9, 6.2], "RPBE": [3.0, 4.8, 6.1], "range": [2.1, 1.8, 1.5], "range_without_RPBE": [2.1, 1.8, 1.5]}}}, "in_rev-vdW-DF2": {"apart": {"CH3C(CH3)OH*": "C to 1 Ru; O to 1 Ru", "CH3C(CH2)OH*": "C to 2 Ru; H to 1 Ru; C to 1 Ru; O to 1 Ru", "H*": "H to 3 Ru"}, "along_the_path": {"before": {"eV_against_the_top_on_the_structures_mesh": -0.48, "parting_C6–H8_Å": 1.13, "bonded": "C to 1 Ru; O to 1 Ru"}, "top": {"eV_against_the_top_on_the_structures_mesh": 0.0, "parting_C6–H8_Å": 1.54, "bonded": "C to 1 Ru (×2); H to 1 Ru; O to 1 Ru"}, "after": {"eV_against_the_top_on_the_structures_mesh": -0.93, "parting_C6–H8_Å": 3.05, "bonded": "C to 1 Ru; C to 2 Ru; H to 3 Ru; O to 1 Ru"}}, "at_the_top": {"bonds_to_the_slab_Å": {"C5–Ru(s)": [2.16], "C6–Ru(s)": [2.26], "H8–Ru(s)": [1.66], "O10–Ru(s)": [2.21]}, "own_bonds_Å": {"C1–C5": 1.52, "C5–C6": 1.51, "C5–O10": 1.49}, "bader_charge_e": -0.27, "bader_charges_e": {"C1": 0.02, "C5": 0.23, "C6": -0.13, "O10": -1.01}, "work_function_eV": {"clean": 5.3, "with_it": 4.55}, "d_band_centre_of_the_bonded_atoms_when_clean_eV": -1.46, "largest_move_of_a_slab_atom_Å": 0.09, "wavenumbers_cm-1": "936i 107 119 122 189 203 259 305 332 432 488 578 590 705 786 891 974 1015 1050 1111 1151 1235 1340 1380 1415 1425 1891 2888 2896 2972 2992 3017 3486", "structure_Å": "C1 0.00 0.00 3.17; H2 0.19 -1.08 3.13; H3 0.97 0.51 3.04; H4 -0.42 0.26 4.16; C5 -0.98 0.38 2.07; C6 -2.34 -0.23 2.24; H7 -2.28 -1.30 2.48; H8 -3.71 -0.07 1.54; H9 -2.89 0.28 3.06; O10 -1.25 1.85 2.16; H11 -0.40 2.31 2.33; Ru(s) -0.26 -0.04 0.08; Ru(s) -2.95 -0.10 0.07; Ru(s) -1.57 2.30 0.02"}}, "run_times": ["a search for a fragment's poses with the learned potential PET-MAD (75 atoms): 459 s on 16 vCPUs (AMD EPYC).", "a search for a step's saddles with the learned potential PET-MAD (75 atoms): 594 s on 16 vCPUs (AMD EPYC).", "rev-vdW-DF2 search for a saddle and its ends in our DFT code, with the learned potential PET-MAD choosing the steps, 2 runs (75 atoms): 506 to 822 s each on 16 vCPUs (AMD EPYC).", "rev-vdW-DF2 relaxation of a slab in our DFT code (64 atoms): 29 s on 16 vCPUs (AMD EPYC).", "rev-vdW-DF2 single point on a slab in our DFT code, with a search for lower electronic states, 3 runs (64 to 75 atoms): 18 to 319 s each on 16 vCPUs (AMD EPYC).", "r²SCAN+rVV10 single point on a slab in our DFT code, with a search for lower electronic states, 2 runs (64 to 75 atoms): 115 to 191 s each on 16 vCPUs (AMD EPYC).", "optB88-vdW single point on a slab in our DFT code, with a search for lower electronic states, 2 runs (64 to 75 atoms): 35 to 76 s each on 16 vCPUs (AMD EPYC).", "RPBE single point on a slab in our DFT code, with a search for lower electronic states, 2 runs (64 to 75 atoms): 31 to 71 s each on 16 vCPUs (AMD EPYC).", "searches for saddles and their ends with a learned potential, and not DFT (75 atoms): 9 s on one shared H100.", "rev-vdW-DF2 force constants of an adsorbate by finite differences in our DFT code, 2 runs (75 atoms): 617 to 757 s each on 16 vCPUs (AMD EPYC)."]}